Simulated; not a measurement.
{"formula": "Sc6HfS8", "space_group": "Fm-3m", "property": "orbital make-up of the electronic states", "method": {"name": "r²SCAN, with Löwdin's projections of the states", "program": "our DFT code", "known_error": "In our tests on 61 crystals, our DFT code and VASP agreed within 0.05 eV on a centre and 1 point on a share nine times in ten, but another choice of orbitals often changes a share by 10 to 60% of itself, and typically moves a centre by 0.1 eV, or by 0.3 for an early metal's d and 0.7 for a metal's p."}, "notes": ["Our DFT code projects the states on free atoms' orbitals, made orthogonal by Löwdin's method, and our own script averages over energy, so counts and shares are approximate.", "A shell's centre is the mean energy of the middle 80% of its filled states, over all its element's atoms, and its marks are the means around their 10% and 90% points. Its count includes its share of the bonds, so a formally empty shell has one too.", "Energies are from the Fermi level, and states are counted down to −17 eV. A shell may have gaps between its marks, so its centre is a mean and needn't be a level. Weight in a distant band can pull a mark far out, and the centre too.", "Densities of states are of both spins, and are converged to about 5%, except beside narrow peaks and in dips. Those at the Fermi level are averaged over about 0.1 eV, so beside a steep edge they take in its tail.", "The rest of the states lies in shells that aren't named, such as most elements' outer s, or in no orbital, as between the atoms. Most metals' empty p shells aren't projected on, so their neighbours' counts and shares take in part of that weight.", "The d shell of Sc is wide enough to take in part of the neighbours' states, so its weight in the filled states and at the Fermi level can be too high.", "These states are calculated without spin–orbit coupling, which would split Hf 5d."], "values": {"filled_shells": {"Sc 3d": {"electrons_per_atom": 1.9, "centre_eV": null, "lower_mark_eV": null, "upper_mark_eV": -0.3}, "Hf 5d": {"electrons_per_atom": 3.0, "centre_eV": null, "lower_mark_eV": null, "upper_mark_eV": -0.3}, "S 3p": {"electrons_per_atom": 4.7, "centre_eV": -5.32, "lower_mark_eV": -6.8, "upper_mark_eV": -3.9}}, "states_at_the_fermi_level_per_eV_per_atom": 0.48, "mean_states_per_eV_per_atom_in_ranges_from_the_fermi_level": {"−1.5 to 0 eV": 0.25, "−0.3 to 0 eV": 0.42, "0 to 0.3 eV": 0.56, "0 to 1.5 eV": 0.83}, "shares_at_the_fermi_level_percent": {"Sc 3d": 66, "Hf 5d": 19, "S 3p": 8, "the rest": 7}, "states_at_the_fermi_level_per_eV_per_atom_of_its_element": {"Sc 3d": 0.8, "Hf 5d": 1.35, "S 3p": 0.074}}, "structure": {"cell": {"a": 10.366}, "sites": [["Sc", "24d", 0, 0.25, 0.25], ["Hf", "4a", 0, 0, 0], ["S", "8c", 0.25, 0.25, 0.25], ["S", "24e", 0.2504, 0, 0]], "relaxed_in": "r²SCAN", "starting_structure": "a calculated one from the Alexandria database"}, "ground_state": {"method": "r²SCAN", "program": "our DFT code", "energy_above_hull_meV_per_atom": 35, "magnetic_order": "none"}, "notes_on_the_results": {"notes": ["Part of Sc 3d lies far down, among the s bands, which pull its lower mark down to −10.2 eV, and can pull its centre too, which comes out at −3.84 eV, so neither is given as a value.", "Part of Hf 5d lies far down, among the s bands, which pull its lower mark down to −12.0 eV, and can pull its centre too, which comes out at −4.51 eV, so neither is given as a value.", "Within 1.5 eV of the Fermi level the density of states, per eV and atom and averaged over about 0.1 eV, is highest (1.54) at +1.45 eV. Within 1.5 eV of the Fermi level it is lowest (0.095) at the lower end of that range."]}, "run_times": {"this_property": ["Our DFT code, r²SCAN single point with density of states (15 atoms, 6×6×6 k-mesh, 11×11×11 k-mesh for the density of states): 21 s on 16 vCPUs (AMD EPYC)."]}}